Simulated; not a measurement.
{"formula": "SrVHTeO6", "space_group": "P2_1/c", "property": "surface energy and band edges", "of": {"face": "(1 0 0)", "termination": "O, with VO at 1.49 Å beneath it as cut"}, "method": {"name": "r²SCAN on a slab, with HSE06 for the band edges that are marked so", "program": "dft", "known_error": "In our tests on ten faces, ionisation energies were on average 0.4 eV off in HSE06 and 0.8 in r²SCAN, and up to 1.1 and 1.7 too low (MgO), and seven faces' affinities 0.3 and 0.4 eV off on average, and up to 0.9 and 1.2; the surface energy is untested."}, "notes": ["The band edges are the crystal's own, and leave out the face's states in the gap.", "The cut isn't flat, but goes round some atoms.", "The cut breaks 4.8 Sr–O (2.59 Å) bonds per nm², for the two new faces together.", "The slab is bare and stoichiometric. A learned potential (PET-OMat) chose its cut and starting positions, from which r²SCAN relaxed it, with its middle held. A reconstruction may have been missed.", "The values leave out spin–orbit coupling.", "The remaining notes are on the crystal's structure and ground state.", "In our tests on thirteen oxides of pentavalent V, the gap in r²SCAN was from 13% narrower than the measured one to 30% wider, and more often wider."], "structure": {"cell": {"a": 7.011, "b": 6.848, "c": 12.049, "beta": 101.08}, "sites": [["Sr", "4e", 0.0958, 0.0201, 0.3377], ["V", "4e", 0.3429, 0.1605, 0.6407], ["H", "4e", 0.0844, 0.5409, 0.4075], ["Te", "4e", 0.3055, 0.6592, 0.5784], ["O", "4e", 0.0855, 0.6377, 0.641], ["O", "4e", 0.1648, 0.661, 0.4224], ["O", "4e", 0.2109, 0.1922, 0.7399], ["O", "4e", 0.22, 0.5178, 0.0516], ["O", "4e", 0.3487, 0.1239, 0.0591], ["O", "4e", 0.4371, 0.5751, 0.8024]], "relaxed_in": "r²SCAN", "starting_structure": "a calculated one from the Materials Cloud three-dimensional crystals database, as copied in the data set Massive Atomic Diversity", "slab": {"atoms": 120, "thickness_A": 20.6, "surface_cell": {"a": 6.85, "b": 12.05, "gamma": 90.0}}}, "values": {"surface_energy_J_per_m2": 0.4, "ionisation_energy_eV": 8.16, "electron_affinity_eV": 4.5, "ionisation_energy_hse06_eV": 8.72, "electron_affinity_hse06_eV": 4.05, "gap_at_face_eV": 3.26, "filled_surface_states_above_valence_top_eV": 0.4, "tensile_surface_stress_averaged_over_directions_N_per_m": 0.3, "outer_atoms_move_out_from_slab_middle_A": {"O": -0.06}}, "ground_state": {"method": "r²SCAN", "program": "dft", "energy_above_hull_meV_per_atom": 0, "magnetic_order": "none"}, "notes_on_the_results": {"notes": ["Another cut of this face gives 0.47 J/m²."]}, "run_times": {"this_property": ["The learned potential PET-OMat, first guess at the structure, which DFT may not use (40 atoms): 16 s on 4 vCPUs (AMD EPYC).", "The learned potential PET-OMat, screening and relaxations of candidate slabs, 4 runs: from 4.9 min (at most 128 atoms, 1 face) to 20 min (at most 128 atoms, 12 faces) on 16 vCPUs (AMD EPYC), summing to 40 min.", "r²SCAN relaxation in a fixed cell, 10 runs (cell with vacuum): from 25 s (40 atoms, 9 k-points, 7 steps) to 2.8 min (120 atoms, 6 k-points, 6 steps) on 16 vCPUs (Intel Xeon), summing to 15 min.", "r²SCAN single point, 16 runs: from 9 s (40 atoms, 24 k-points) to 2.1 min (120 atoms, 6 k-points, cell with vacuum) on 16 vCPUs (Intel Xeon), summing to 9.4 min.", "r²SCAN single point, 2 runs (40 atoms, 4 k-points, cell with vacuum): 28 to 29 s each on 4 vCPUs (Intel Xeon).", "r²SCAN single point with band energies, 5 runs (cell with vacuum): from 67 s (80 atoms, 9 k-points, bands at 20 k-points) to 3.1 min (120 atoms, 6 k-points, bands at 14 k-points) on 16 vCPUs (Intel Xeon), summing to 10 min.", "r²SCAN single point with band energies, 2 runs (40 atoms, 12 k-points, bands at 1 k-point): 27 s each on 4 vCPUs (Intel Xeon).", "HSE06 single point with band energies (40 atoms, 12 k-points, bands at 3 k-points): 53 s on 16 vCPUs (Intel Xeon).", "HSE06 single point, 5 runs (cell with vacuum): from 68 s (40 atoms, 4 k-points) to 2.0 min (80 atoms, 2 k-points) on 16 vCPUs (Intel Xeon), summing to 7.2 min.", "Together these used 22 vCPU-hours.", "These runs were for 5 cuts of its faces together."]}}